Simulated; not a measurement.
{"formula": "K2RaMnV2O8", "space_group": "P-3m1", "property": "band gap", "method": {"name": "HSE06, without phonons or spin–orbit coupling, but for the values that name the coupling", "program": "dft", "known_error": "In our tests on 44 magnetic insulators of 3d metals, HSE06 missed the measured gap, mostly an edge of absorption, by 0.7 eV on average, and was usually too wide."}, "notes": ["The least direct gap is taken within one spin.", "Excitations within a partly filled d shell can absorb light far below this gap.", "That is with the moments along c, and is only an estimate, since a magnet's band edges may be other states in the two methods.", "The remaining notes are on the crystal's structure and ground state.", "Nearly all the compounds of Ra from which the hull is built are copies of like elements' compounds, so a missing competing phase is likelier than usual.", "r²SCAN+U can choose the wrong magnetic order, or give one to a crystal that really has none."], "caution": "The crystal's structure or ground state is in some doubt; see the notes after the results.", "structure": {"cell": {"a": 5.736, "c": 7.456}, "sites": [["K", "2d", "1/3", "2/3", 0.3396], ["Ra", "1a", 0, 0, 0], ["Mn", "1b", 0, 0, 0.5], ["V", "2d", "1/3", "2/3", 0.7633], ["O", "2d", "1/3", "2/3", 0.9886], ["O", "6i", 0.1706, 0.8294, 0.6827]], "relaxed_in": "r²SCAN+U (U = 1.7 eV on Mn and 1 eV on V)", "starting_structure": "a guess, made by putting other elements into another crystal's structure, with its cell estimated from like compounds, by learned potentials and a fit to DFT's volumes"}, "values": {"band_gap_eV": 4.05, "gap_type": "between opposite spins", "valence_top_at": "A", "conduction_bottom_at": "Γ", "least_direct_gap_eV": 4.22, "least_direct_gap_at": "L", "band_gap_with_spin_orbit_eV": 4.03, "sizes_of_the_largest_moments_within_atomic_spheres_μB": {"Mn": 4.25}}, "ground_state": {"method": "r²SCAN+U", "program": "dft", "energy_above_hull_meV_per_atom": 0, "band_gap_eV": 3.02, "band_gap_with_spin_orbit_eV": 3.0, "magnetic_order": "ferromagnetic", "kind_of_order_is_decided_in_this_method": false}, "notes_on_the_results": {"notes": ["The valence top is in the majority spin, and the conduction bottom in the other.", "The gap with spin–orbit coupling is HSE06's, less the 0.02 eV that the coupling takes from the gap in r²SCAN+U on this structure.", "The remaining notes are on the crystal's structure and ground state.", "The magnetic order is undecided, since the lowest states are too close to rank with confidence.", "The gap depends on the order: in r²SCAN+U and on the same k-points, another state, with opposed spins and no net moment, has a gap that is 0.05 eV wider."]}, "run_times": {"this_property": ["HSE06 single point with band energies (14 atoms, 36 k-points, bands at 3 k-points, spin-polarised): 34 s on 32 vCPUs (Intel Xeon)."]}}